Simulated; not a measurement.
{"formula": "Ra2NpS6", "space_group": "P4_2/nmc", "property": "relaxed structure and formation energy", "method": {"name": "r²SCAN+rVV10", "program": "dft", "known_error": "On compounds of Pa to Cm in our tests, with or without rVV10, it missed over 50 measured formation enthalpies by 0.07 to 0.08 eV per atom and 147 volumes by 2.2% on average."}, "notes": ["DFT took every step of the relaxation. No distortion of lower symmetry was looked for, except any that an order of spins or orbitals brings, so the crystal may be unstable against one.", "The values with spin–orbit coupling rest on a further run, with no atom moved and the spins started along c. All the others leave it out. With Pa to Cm we haven't tested the coupling's effect on the formation energy against measurement, and it can differ much between functionals and between programs.", "The hull is built from a list of measured and predicted phases of these elements, in the same method. Most of those were relaxed by a learned potential and then loosely by DFT, which in a few left the potential's cell as it was.", "In our tests the cohesive energies of Th to Cm missed by up to 1 eV per atom.", "A label such as S1 counts that element's sites, in the structure's order.", "The formation energy is relative to bcc Ra, α-Np and orthorhombic S₈.", "Our list of phases has no other structure of this formula, so none was compared.", "Nearly all the compounds of Ra from which the hull is built are copies of like elements' compounds, so a missing competing phase is likelier than usual.", "A partly filled 5f shell has several states in r²SCAN, and a calculation can end in one that is up to 0.1 eV per atom above the lowest, with another gap and another ranking of the magnetic orders.", "The moments on neptunium are the spins alone, without the orbital moment, which opposes the spin and is usually as large or larger. The real moments on neptunium, and their order, may be quite different, or they may vanish.", "Radium and neptunium have no stable isotopes, so this crystal is radioactive.", "r²SCAN+rVV10 can choose the wrong magnetic order, or give one to a crystal that really has none."], "caution": "Some of these results are doubtful; see the notes after them.", "values": {"formation_energy_eV_per_atom": -1.739, "energy_above_hull_meV_per_atom": 4, "cohesive_energy_eV_per_atom": 4.71, "band_gap_eV": 0.85, "gap_is_direct": false, "least_direct_gap_eV": 1.09, "density_g_per_cm3": 6.03, "volume_Å3_per_atom": 26.99, "magnetic_order": "ferromagnetic", "kind_of_order_is_decided_in_this_method": false, "net_moment_μB_per_formula_unit": 3.0, "formation_energy_with_spin_orbit_eV_per_atom": -1.733, "band_gap_with_spin_orbit_eV": 0.78, "dimensions_of_bonding": 3, "is_polar": false, "nearest_neighbours_Å": {"S–S": 2.07, "Np–S": 2.78, "Ra–S": 3.29}, "neighbours": {"Ra": "10 S at 3.29 to 3.69 Å", "Np": "8 S (4 at 2.78 and 4 at 2.81 Å)", "S1": "2 Np at 2.78 Å (167° apart) and 4 Ra (2 at 3.30 and 2 at 3.69 Å)", "S2": "1 S at 2.07 Å, 1 Np at 2.81 Å and 3 Ra (2 at 3.29 and 1 at 3.39 Å)"}, "lowest_mixture_of_other_formulas": [{"formula": "RaNpS3", "space_group": "Pnma", "share_of_atoms": 0.556, "formation_energy_eV_per_atom": -2.126, "structure_is_by_analogy": true}, {"formula": "RaS3", "space_group": "P-42_1m", "share_of_atoms": 0.444, "formation_energy_eV_per_atom": -1.265, "structure_is_by_analogy": true}], "energy_above_that_mixture_meV_per_atom": 4}, "structure": {"origin_choice": 2, "cell": {"a": 5.516, "c": 15.966}, "sites": [["Ra", "4c", 0.75, 0.25, 0.1163], ["Np", "2a", 0.75, 0.25, 0.75], ["S", "4d", 0.25, 0.25, 0.2298], ["S", "8g", 0.25, 0.5623, 0.4139]], "relaxed_in": "r²SCAN+rVV10", "before_relaxation": {"source": "a guess, made by putting other elements into another crystal's structure, with its cell estimated from like compounds, by learned potentials and a fit to DFT's volumes", "space_group": "P4_2/nmc", "origin_choice": 2, "cell": {"a": 5.548, "c": 16.163}, "sites": [["Ra", "4c", 0.75, 0.25, 0.1159], ["Np", "2a", 0.75, 0.25, 0.75], ["S", "4d", 0.25, 0.25, 0.2274], ["S", "8g", 0.25, 0.5603, 0.4158]]}}, "notes_on_the_results": {"notes": ["Through its 10 S, Ra shares faces with 3 Ra and 4 Np, edges with 4 Ra and 1 Np, and corners with 6 Ra. Through its 8 S, Np shares faces with 8 Ra, edges with 2 Ra, and corners with 4 Np.", "The relaxed crystal is itself among the listed phases, one built by analogy with a form of Ba₂US₆.", "The magnetic order is undecided, since the lowest states are too close to rank with confidence.", "The band gap is indirect, from Γ to M. Both edges of the gap belong to the majority spin. The least direct gap within one spin lies at a point near k = (0.43, 0.01, 0). r²SCAN puts the filled 5f levels of neptunium too high and the empty ones too low, so the real gap may be much wider than r²SCAN's. Here k is in the reciprocal axes of the conventional cell."]}, "run_times": {"relaxation_and_ground_state": ["r²SCAN+rVV10 single point, 2 runs (18 atoms, spin-polarised): 84 s (36 k-points, light settings) and 1.9 min (16 k-points) on 4 vCPUs (Intel Xeon).", "r²SCAN+rVV10 single point, 19 runs (spin-polarised): from 27 s (18 atoms, 100 k-points, light settings) to 7.5 min (36 atoms, 50 k-points) on 16 vCPUs (Intel Xeon), summing to 30 min.", "r²SCAN+rVV10 relaxation, 4 runs (spin-polarised): from 3.0 min (18 atoms, 100 k-points, 6 steps) to 5.3 min (36 atoms, 48 k-points, 4 steps) on 16 vCPUs (Intel Xeon), summing to 16 min.", "r²SCAN+rVV10 single point with band energies, 4 runs (18 atoms, spin-polarised): from 1.8 min (100 k-points, bands at 25 k-points) to 2.7 min (32 k-points, bands at 16 k-points) on 16 vCPUs (Intel Xeon), summing to 9.4 min.", "r²SCAN+rVV10+SOC single point with band energies (18 atoms, 32 k-points, bands at 16 k-points): 8.4 min on 16 vCPUs (Intel Xeon).", "Together these used 17 vCPU-hours."]}}